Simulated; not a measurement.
{"step": "HI* → H* + I*", "covered_by": "I*, 7 in the cell, or 6.0 a nm²", "face": "Al₃Sc(111)", "about": "Part of a network of reactions for the thermal atomic layer deposition of Al3Sc on itself. The slab was cut from the crystal at rev-vdW-DF2's lattice (a = 4.094 Å), and is 7.3 Å thick, with its lowest 50% of atoms held and Al and Sc outermost. In rev-vdW-DF2 it had the lowest surface energy of 9 endings of 5 low-index faces that aren't polar, each in its smallest cell, at chemical potentials midway between those of the film's equilibria with its two neighbouring solids. In rev-vdW-DF2's tests of this slab with Cl, CO and an adatom, a finer k-mesh than the energies' moved an energy of adsorption by up to 0.03 eV (2.3%), a wider cell (where the site was the same) by 0.04 eV (2.8%), and more held layers by 0.11 eV (7.6%), where the percentages are of those energies' mean size.", "method": "Plane-wave PAW DFT in our DFT code. rev-vdW-DF2 made the structures and vibrations, from starts that learned potentials proposed, and r²SCAN+rVV10, optB88-vdW and RPBE are single points on those structures. optB88-vdW is close kin to rev-vdW-DF2, so their agreement shows little. RPBE has no dispersion, so it binds large fragments too weakly, to the slab and to each other. A star marks what is adsorbed. Energies are electronic, with no zero-point energy unless they say so. PET-MAD ran with D3 dispersion. The slab is Al48Sc16, with its lowest 32 atoms held, in a cell of 1.16 nm² by 25 Å, with a dipole correction. Its k-mesh is 2×2 shifted for structures and 3×3 shifted for energies, which are extrapolated from a Gaussian smearing of 0.2 eV. Each energy had a search for lower electronic states. rev-vdW-DF2's also tested for a magnet, and the other methods have spin only where it found one. In a bond or a structure the slab's atoms are marked (s) and the layer's (l), and z is from the slab's highest atom under the layer alone. Atoms count as bonded within 1.22 times the sum of their covalent radii plus 0.1 Å, and hollows of different stacking aren't told apart. Wavenumbers are with the slab held still, so by the reduced mass the stretch of a bond to one of its atoms is too low, by up to about half where that atom is much the lighter. The layer is held still too, so the stretch of a heavy atom's bond to one of its light atoms can be several times too low. The layer's copies are spectators, and whatever the equation names is added to them. Every structure has that same count, which stay whole on the slab but are arranged anew, and its energy is taken against the layer alone, as its own search arranged it, which needn't be the lowest way. What is added can squeeze the spectators into the rest of a small cell, which can cost more than on a wide face at this coverage. Only a metal atom that is added, bare or in a complex, may bond to spectators, and not if one of its ligands is their like. Any other bond to one counts as another species, and so as another step. Whether such a layer would form, or last at a process's temperature, isn't tested here. Each reactant and product is at its lowest found, in a cell of its own with the whole layer.", "the_layer_alone_in_rev-vdW-DF2": {"copies_by_their_bonds": {"I to 2 Al and 1 Sc": 5, "I to 1 Al and 1 Sc": 1, "I to 1 Sc": 1}}, "search": "The learned potential PET-MAD began 18 scans and 40 guesses with the bonds half made, tried tops in 112 further arrangements of the spectators, and refined the lowest. DFT tried 2 of its lowest paths, and a lower one may exist. Moves between sites, of the spectators too, are taken to be faster than the step.", "known_errors": ["Against 15 barriers of small molecules on Ru, Rh, Ir and NiAl, derived from measurements (three are those of functionals that match molecular beams, one of them RPBE), the mean absolute error was 0.41 eV (46% of the mean size) in rev-vdW-DF2, 0.50 (55%) in r²SCAN+rVV10, 0.35 (39%) in optB88-vdW and 0.16 (18%) in RPBE. On average rev-vdW-DF2 put the 7 from the gas 0.56 eV (77%) too low, the 5 splittings on the surface 0.29 eV (31%) too low and the 3 recombinations 0.28 eV (22%) too high. In rev-vdW-DF2, 29 differences between them of over 0.2 eV (0.87 on average) were 58% off, and 86% had the right sign. So rev-vdW-DF2 missed our pass mark (0.2 eV and 25%, with differences under 50% off and 85% right in sign). RPBE met it. Trends between faces are barely tested. No measured case had a halogen, a precursor or a large ligand, or was on Mo or a silicide.", "That check is of clean faces. Among spectators only two values were checked, water's binding among O on Ru and CO's barrier to burning among O on Rh (with 0.44 of a layer, against the measured 0.5), and the mean absolute error was 0.18 eV (20% of the mean size) in rev-vdW-DF2, 0.33 (37%) in r²SCAN+rVV10, 0.18 (21%) in optB88-vdW and 0.27 (30%) in RPBE. These are too few for a pass.", "A lower arrangement may exist. A fragment that is no step's reactant has seldom had such a start.", "Of 161 random states and tops on covered faces, a search twice as long from another seed found one lower by over 0.1 eV for 29 (18%), by 1.12 eV at most, and only a higher one for 25. It found one for 1 of the 2 that had none.", "In 14 random cases with no spin in the narrower cells, VASP's r²SCAN+rVV10 gave the saddles' heights over their two ends within 0.008 eV of this program's on average (1.0% of their mean size), and 0.04 eV at worst."], "outcome": "The top is a saddle that was converged on DFT's forces, with a negative curvature along its mode. DFT relaxations from its two sides gave the structures before and after it. Those could stop at 0.05 eV/Å, so either may be a shelf and no true minimum.", "top_above_the_reactants_eV": {"covered": {"rev-vdW-DF2": 0.17, "r²SCAN+rVV10": 0.15, "optB88-vdW": 0.24, "RPBE": 0.66, "range": "0.51 eV, 167% of their mean size (0.09 eV without RPBE)"}, "clean": {"rev-vdW-DF2": 0.11, "r²SCAN+rVV10": 0.09, "optB88-vdW": 0.11, "RPBE": 0.09}}, "top_above_the_free_molecule_eV": {"covered": {"rev-vdW-DF2": -0.08, "r²SCAN+rVV10": -0.11, "optB88-vdW": -0.06, "RPBE": 0.7, "range": "0.81 eV, 341% of their mean size (0.05 eV without RPBE)", "signs": "differ, but only by RPBE's"}, "clean": {"rev-vdW-DF2": -0.43, "r²SCAN+rVV10": -0.43, "optB88-vdW": -0.45, "RPBE": -0.01}}, "top_above_the_products_eV": {"covered": {"rev-vdW-DF2": 1.4, "r²SCAN+rVV10": 1.53, "optB88-vdW": 1.37, "RPBE": 1.18, "range": "0.35 eV, 26% of their mean size (0.16 eV without RPBE)"}, "clean": {"rev-vdW-DF2": 1.94, "r²SCAN+rVV10": 2.08, "optB88-vdW": 1.96, "RPBE": 1.77}}, "reaction_energy_eV": {"covered": {"rev-vdW-DF2": -1.23, "r²SCAN+rVV10": -1.38, "optB88-vdW": -1.13, "RPBE": -0.51, "range": "0.87 eV, 82% of their mean size (0.25 eV without RPBE)", "signs": "agree"}, "clean": {"rev-vdW-DF2": -1.83, "r²SCAN+rVV10": -1.99, "optB88-vdW": -1.85, "RPBE": -1.68}}, "rise_of_the_top_from_the_clean_face_eV": {"rev-vdW-DF2": 0.34, "r²SCAN+rVV10": 0.32, "optB88-vdW": 0.39, "RPBE": 0.71, "range": "0.39 eV, 89% of their mean size (0.07 eV without RPBE)", "signs": "agree"}, "rates": {"about": "By transition-state theory, at kT/h over the highest in free energy of the top and the two sides, with no tunnelling, diffusion or count of equivalent paths. Where two fragments meet, a constant is per site, and is to be multiplied by both coverages. The adsorbate's atoms vibrate harmonically on a rigid slab, with imaginary modes and those under 50 cm⁻¹ raised to that, which understates the entropy of what is loosely bound. They leave out the layer's own vibrations and the entropy of its arrangements.", "°C": [200, 300, 400], "forward": {"rev-vdW-DF2_zero_point_change_to_the_top_eV": -0.09, "rev-vdW-DF2_prefactor_over_the_top_at_300_°C_per_s": "3.9e+12", "log10_rate_constant_per_s": {"rev-vdW-DF2": [11.7, 11.9, 12.0], "r²SCAN+rVV10": [11.9, 12.0, 12.2], "optB88-vdW": [10.9, 11.2, 11.5], "RPBE": [6.4, 7.5, 8.3], "range": [5.5, 4.5, 3.9], "range_without_RPBE": [1.0, 0.8, 0.7]}}, "backward": {"rev-vdW-DF2_zero_point_change_to_the_top_eV": -0.12, "rev-vdW-DF2_prefactor_over_the_top_at_300_°C_per_s": "4.2e+13", "log10_rate_constant_per_s": {"rev-vdW-DF2": [-0.2, 2.3, 4.1], "r²SCAN+rVV10": [-1.6, 1.2, 3.1], "optB88-vdW": [0.1, 2.6, 4.3], "RPBE": [2.2, 4.3, 5.8], "range": [3.8, 3.1, 2.7], "range_without_RPBE": [1.7, 1.4, 1.2]}}, "from_the_gas": {"about": "Of an ideal gas that is trapped at every collision, and then either leaves or takes this step, on 15 sites a nm². It assumes a free way to where the path begins, which may be a ready hole in the layer, so the real chance may be orders of magnitude lower.", "collisions_per_site_and_s_at_10_Pa": [7100.0, 6500.0, 6000.0], "log10_chance_per_collision_if_the_way_in_is_free": {"rev-vdW-DF2": [-0.8, -0.9, -0.9], "r²SCAN+rVV10": [-0.5, -0.6, -0.7], "optB88-vdW": [-1.0, -1.1, -1.1], "RPBE": [-9.1, -7.7, -6.8], "range": [8.6, 7.1, 6.1], "range_without_RPBE": [0.5, 0.5, 0.4]}}}, "in_rev-vdW-DF2": {"apart": {"HI*": "it lies clear of the slab", "H*": "H to 2 Al and 1 Sc", "I*": "I to 2 Al and 1 Sc"}, "along_the_path": {"before": {"eV_against_the_top_on_the_structures_mesh": -0.12, "parting_I1–H2_Å": 1.65, "bonded": "it lies clear of the slab"}, "top": {"eV_against_the_top_on_the_structures_mesh": 0.0, "parting_I1–H2_Å": 1.99, "bonded": "H to 1 Al"}, "after": {"eV_against_the_top_on_the_structures_mesh": -1.14, "parting_I1–H2_Å": 3.34, "bonded": "I to 2 Al and 1 Sc; H to 2 Al and 1 Sc"}}, "at_the_top": {"bonds_to_the_slab_Å": {"H2–Al(s)": [1.94]}, "own_bonds_Å": {"I1–H2": 1.99}, "bader_charge_e": -0.65, "bader_charges_e": {"I1": -0.28, "H2": -0.36}, "work_function_eV": {"the_layer_alone": 4.71, "with_it": 4.88}, "wavenumbers_cm-1": "545i 42 46 76 365 686", "to_the_nearest_spectators_Å": ["I1–I(l) 3.90", "I1–I(l) 3.92", "I1–I(l) 3.92"], "structure_Å": "I1 0.00 0.00 3.55; H2 -0.13 -0.26 1.58; Al(s) -0.89 0.44 -0.06; I(l) -3.45 -1.22 2.19; I(l) -0.60 3.64 2.21; I(l) 0.78 -3.60 2.19"}}, "notes": ["HI* is bound differently on the clean face (I to 1 Sc), so the two faces' values are of unlike states.", "On the clean face, the saddle's mode hardly changes the reacting I–H distance, so it's mainly another motion, such as a turn, a slide or an approach to the slab."], "run_times": ["a search for a fragment's layers with the learned potential PET-MAD (76 atoms): 1,589 s on 16 vCPUs (AMD EPYC).", "anneals by molecular dynamics, and relaxations with a learned potential, and not DFT (71 atoms): 142 s on one shared H100.", "relaxations with a learned potential, and not DFT (71 atoms): 1 s on one shared H100.", "rev-vdW-DF2 relaxation of a slab in our DFT code, 4 runs (71 atoms): 68 to 85 s each on 16 vCPUs (AMD EPYC).", "rev-vdW-DF2 single point on a slab in our DFT code, with a search for lower electronic states, 4 runs (71 to 73 atoms): 17 to 394 s each on 16 vCPUs (AMD EPYC, Intel Xeon).", "a search for a fragment's poses with the learned potential PET-MAD (66 atoms): 160 s on 16 vCPUs (AMD EPYC).", "a search for a step's saddles with the learned potential PET-MAD, 2 runs (66 to 73 atoms): 854 to 1,833 s each on 16 vCPUs (AMD EPYC).", "a search for a fragment's poses among spectators with the learned potential PET-MAD (73 atoms): 215 s on 16 vCPUs (AMD EPYC).", "rev-vdW-DF2 search for a saddle and its ends in our DFT code, with the learned potential PET-MAD choosing the steps (73 atoms): 499 s on 16 vCPUs (AMD EPYC).", "r²SCAN+rVV10 single point on a slab in our DFT code, with a search for lower electronic states, 2 runs (71 to 73 atoms): 69 to 209 s each on 16 vCPUs (AMD EPYC, Intel Xeon).", "optB88-vdW single point on a slab in our DFT code, with a search for lower electronic states, 2 runs (71 to 73 atoms): 27 to 54 s each on 16 vCPUs (AMD EPYC, Intel Xeon).", "RPBE single point on a slab in our DFT code, with a search for lower electronic states, 2 runs (71 to 73 atoms): 20 to 30 s each on 16 vCPUs (AMD EPYC, Intel Xeon).", "rev-vdW-DF2 force constants of an adsorbate by finite differences in our DFT code (73 atoms): 141 s on 16 vCPUs (Intel Xeon)."]}